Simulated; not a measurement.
{"series": "Capture at the levels of Ca_Ga–Mg_Ga in wurtzite GaN", "what_changes": "the charge", "about": "These values are gathered from the members' own records, and the series may have further members that aren't given here. A pair of members is compared in the methods that have both. The methods disagree on it if two put it in opposite orders, each by more than any stated margin, and it's otherwise too close to tell if one is within that margin. Signs are counted likewise. A percentage is null where the mean size is within the margin. Agreement between methods doesn't show that they're right.", "quantities": [{"quantity": "the level above the valence band, in eV", "methods_and_checks": ["DFT, in supercells of 120 to 224 sites, with the screened hybrid HSE06, r²SCAN with 1/ε∞ of exact exchange (DD-r²SCAN), the middle-range hybrid HISS and plain r²SCAN. Each has its own band edges and its own curves, along the line between the two charges' minima. A small v is a vacancy. HSE06's levels passed their lab check, missing 55 measured ones, mostly in Si, Ge and GaN, by 0.13 eV on average (10% of the gap), while HISS's and r²SCAN's failed it. HSE06's differences within a host missed by 0.14 eV, nearly their own mean size, its only three in oxides were about 0.4 eV too shallow, and no gate oxide or silicon nitride was checked."], "members": [{"member": "(0/-1)", "HSE06": 0.38, "DD-r²SCAN": 0.67, "HISS": 0.74, "r²SCAN": 0.12}, {"member": "(-1/-2)", "note": "Its own record has further notes.", "HSE06": 1.27, "DD-r²SCAN": 1.57, "HISS": 1.69, "r²SCAN": 0.82}], "agreement": {"margin": 0.03, "all methods": {"on_each_member's_sign": {"disagree": 0}, "on_each_pair's_order": {"disagree": 0}}, "DD-r²SCAN against HSE06": {"on_each_member's_sign": {"disagree": 0}, "on_each_pair's_order": {"disagree": 0}, "mean_difference": 0.295, "mean_absolute_difference_as_percent_of_the_mean_size": 35.8, "mean_absolute_difference_in_changes_between_members_as_percent_of_their_mean_size": 1.1}, "HISS against HSE06": {"on_each_member's_sign": {"disagree": 0}, "on_each_pair's_order": {"disagree": 0}, "mean_difference": 0.39, "mean_absolute_difference_as_percent_of_the_mean_size": 47.3, "mean_absolute_difference_in_changes_between_members_as_percent_of_their_mean_size": 6.7}, "r²SCAN against HSE06": {"on_each_member's_sign": {"disagree": 0}, "on_each_pair's_order": {"disagree": 0}, "mean_difference": -0.355, "mean_absolute_difference_as_percent_of_the_mean_size": 43.0, "mean_absolute_difference_in_changes_between_members_as_percent_of_their_mean_size": 21.3}}}, {"quantity": "the mean of the two charges' relaxation energies, in eV", "methods_and_checks": ["DFT, in supercells of 120 to 224 sites, with the screened hybrid HSE06, r²SCAN with 1/ε∞ of exact exchange (DD-r²SCAN), the middle-range hybrid HISS and plain r²SCAN. Each has its own band edges and its own curves, along the line between the two charges' minima. A small v is a vacancy. These missed their lab check: 20 in HSE06, mostly in GaN, were too large by 0.17 eV on average (53% of their mean), as an offset and not a factor, though changes within a host were good to 28%."], "members": [{"member": "(0/-1)", "note": "HSE06's and DD-r²SCAN's rest on an extended curve.", "HSE06": 0.55, "DD-r²SCAN": 0.59, "HISS": 0.71, "r²SCAN": 0.17}, {"member": "(-1/-2)", "note": "Its own record has further notes. r²SCAN's rests on an extended curve.", "DD-r²SCAN": 0.66, "HISS": 0.73, "r²SCAN": 0.46}]}, {"quantity": "the classical barrier to capturing an electron, in eV, where the level is in the gap and the curves give one under 2.5", "methods_and_checks": ["DFT, in supercells of 120 to 224 sites, with the screened hybrid HSE06, r²SCAN with 1/ε∞ of exact exchange (DD-r²SCAN), the middle-range hybrid HISS and plain r²SCAN. Each has its own band edges and its own curves, along the line between the two charges' minima. A small v is a vacancy. These missed their lab check: half of 16 in HSE06 were 0.12 to 2.3 eV where the measured activation energy is under 0.09, so a high one doesn't show that the real capture is slow."], "members": [{"member": "(0/-1)", "note": "HSE06's, DD-r²SCAN's and HISS's rest on an extended curve."}, {"member": "(-1/-2)", "note": "Its own record has further notes."}]}, {"quantity": "the classical barrier to capturing a hole, in eV, where the level is in the gap and the curves give one under 2.5", "methods_and_checks": ["DFT, in supercells of 120 to 224 sites, with the screened hybrid HSE06, r²SCAN with 1/ε∞ of exact exchange (DD-r²SCAN), the middle-range hybrid HISS and plain r²SCAN. Each has its own band edges and its own curves, along the line between the two charges' minima. A small v is a vacancy. These missed their lab check: half of 16 in HSE06 were 0.12 to 2.3 eV where the measured activation energy is under 0.09, so a high one doesn't show that the real capture is slow."], "members": [{"member": "(0/-1)", "note": "HSE06's, DD-r²SCAN's and HISS's rest on an extended curve.", "HSE06": 0.01, "DD-r²SCAN": 0.01, "HISS": 0.0, "r²SCAN": 0.0}, {"member": "(-1/-2)", "note": "Its own record has further notes. HSE06's, DD-r²SCAN's, HISS's and r²SCAN's rest on an extended curve."}]}]}